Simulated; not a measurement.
{"formula": "CsAuBr3", "space_group": "I4/mmm", "property": "a U for most anions' p and metals' d shells, and the gap", "method": {"name": "ACBN0, starting from the crystal as relaxed in r²SCAN+rVV10", "program": "Octopus 16.4; Quantum ESPRESSO 7.5", "run_in": "PBEsol+U by ACBN0", "as_run": ["Octopus calculated a U, less its J, for each shell below, from its own orbitals and occupations by ACBN0, self-consistently in PBEsol, without spin or spin–orbit coupling and with no atom moved."], "by_quantity": ["band gap: PBEsol with ACBN0's U's"], "in_general": "ACBN0 gives most anions' p shells and most metals' filled or filling d shells a U, from their Hartree–Fock energy, self-consistently in PBEsol without spin–orbit coupling. Its orbitals aren't orthogonalised, which can change gaps by 1 eV. A magnet starts from its ground state's order, and its orbitals' states aren't searched. On 67 crystals, four magnetic, our tests missed measured gaps by 0.5 eV on average, and by up to 2.4. Octopus calculates the U's and the bands, and Quantum ESPRESSO checks the gap with the same U's. Our own scripts read the gaps from them."}, "notes": ["Octopus calculated a U, less its J, for each shell below, from its own orbitals and occupations by ACBN0, self-consistently in PBEsol, without spin or spin–orbit coupling and with no atom moved.", "The band edges were sought on the k-mesh, and at the ground state's own edges and nearest valleys."], "structure": {"cell": {"a": 7.677, "c": 11.26}, "sites": [["Cs", "4d", 0, 0.5, 0.25], ["Au", "2a", 0, 0, 0], ["Au", "2b", 0, 0, 0.5], ["Br", "4e", 0, 0, 0.2174], ["Br", "8h", 0.2704, 0.2704, 0]], "relaxed_in": "r²SCAN+rVV10", "starting_structure": "a calculated one from the Materials Project"}, "values": {"band_gap_by_ACBN0_in_eV": 0.2, "mean_U_of_the_most_electronegative_anion's_p_shell_by_ACBN0_in_eV": 3.2}, "notes_on_the_results": {"notes": ["Hubbard U: Au1 5d 3.62, Au2 5d 3.86, Br1 4p 3.19 and Br2 4p 3.24 eV. No other shell gets one. A state counts towards a U by its share on that shell, so the U is smaller, often by half, where the shell's band mixes with another.", "Band gap: those U's give 0.20 eV (Quantum ESPRESSO, which checks it, gives 0.20 eV). It is indirect, and the least direct one is 0.26 eV. In plain PBEsol, on the same structure, the gap is 0.25 eV."]}, "run_times": {"this_calculation": ["Octopus, PBEsol ACBN0 self-consistent DFT+U ground state with a second run without U (10 atoms, 2×2×2 k-mesh, 46×46×46 real-space grid): 29 min on 16 vCPUs (Intel Xeon)."]}}